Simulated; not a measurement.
{"material": "amorphous Zr₅₈Ba₃₃Si₉ oxide", "family": "amorphous high-κ oxides", "design": {"base": "Zr", "second": "Si", "second_percent": 9, "third": "Ba", "third_percent": 33, "fourth": null, "fourth_percent": 0, "nitrogen": 0}, "nominal_atomic_percent": {"Ba": 12.36, "O": 62.55, "Si": 3.37, "Zr": 21.72}, "method": "One cell of this glass, which learned potentials quenched from the melt and DFT then relaxed. One cell's values scatter about the glass's. Springs kept the hot anions from pairing. So fast a quench leaves more disorder than a real glass has, and the composition may really crystallise or unmix. VASP then calculated the cells in r²SCAN+rVV10 at one k-point, without spin. A cell counts as relaxed if no force is over 0.15 eV/Å. A learned potential proposes how the ions follow a strain or a field, and directions in which it slides are pinned. That can leave one cell's modulus a fifth too high. The moduli are Voigt's averages, an upper bound. Neighbours are counted within 1.32 times the cation's usual distance to its three nearest anions, and their means are over the cations. The mean bond length averages each kind of bond's median. The formation energy is from the elements' crystals and molecules, whose runs had their own cutoff and k-meshes, with no correction. The electrons' responses are plain r²SCAN's. The spectrum is of independent electrons on a finer mesh, with the empty bands raised by HSE06's shift. Tauc's line is fitted where α is 30,000 to 200,000 per cm, and no gap is given where it ends well below the cells' lowest transitions. The index is at 633 nm, from ε∞ in a finite field, with that spectrum's dispersion.", "check_against_measurements": {"summary": "Against measurements on dense films and bulk glasses of oxides and oxynitrides, this method's mean error, and its root-mean-square error in a change, were: density 1% low and 5% (45 cases); Young's modulus 18% low and 21% (29 cases); index 1% high and 3% (34 cases); dielectric constant κ 3% low and 37% (76 cases); Tauc gap 13% low and 23% (31 cases, and 1 with no value). Over amorphous materials of all sorts, they were 1% high and 2% for 50 bond lengths, and 1% high and 13% for 53 coordination numbers. No formation energy or thermal conductivity was compared.", "properties": {"density": {"bar": "met", "least_change_taken_as_resolved": "12%"}, "Young's modulus": {"bar": "missed, with an error in a change of 21% (23% among films), against a bar of 11% and 64% for predicting no change", "least_change_taken_as_resolved": "26%"}, "refractive index": {"bar": "missed, with an error in a change of 4.1% among films, against a bar of 3.5% and 19% for predicting no change", "least_change_taken_as_resolved": "7%"}, "dielectric constant κ": {"bar": "missed, with an error in a change of 37% (45% among films), against a bar of 15% and 90% for predicting no change", "least_change_taken_as_resolved": "57%"}, "Tauc gap": {"bar": "missed, with an error in a change of 23%, against a bar of 9% and 39% for predicting no change", "least_change_taken_as_resolved": "26%"}, "mean bond length": {"bar": "missed, with an error in a change of 2.7% among films, against a bar of 2% and 22% for predicting no change", "least_change_taken_as_resolved": "4%"}, "mean coordination number": {"bar": "missed, with an error in a change of 13% (15% among films), against a bar of 10% and 69% for predicting no change", "least_change_taken_as_resolved": "17%"}}}, "known_limit": "In the comparison with measurements, five of nine films with much La or Zr had a calculated κ of 1.6 to 1.8 times the measured one, though two of LaLuO₃ had a third too little. So a rise in κ that comes from adding either may not be real.", "atoms_in_the_cell": {"Ba": 13, "O": 63, "Si": 3, "Zr": 22}, "density_g_per_cm3": 5.256, "youngs_modulus_gpa": 83.818, "mean_coordination": 6.474, "mean_bond_length_angstrom": 2.38, "formation_energy_ev_per_atom": -3.493, "bulk_modulus_gpa": 74.464, "shear_modulus_gpa": 31.933, "failures": [], "structure_from_the_learned_potential": {"cubic_cell_side_angstrom": 11.58, "positions_angstrom": {"Ba": [[2.895, 1.055, 2.13], [2.366, 8.076, 5.733], [9.168, 10.294, 5.815], [7.438, 8.453, 8.687], [10.792, 7.621, 10.07], [0.808, 4.039, 0.0], [0.614, 8.395, 2.763], [1.851, 4.575, 7.853], [8.335, 2.917, 5.193], [0.914, 4.262, 3.939], [6.356, 7.293, 4.788], [5.553, 11.273, 10.914], [9.924, 0.438, 10.883]], "O": [[11.515, 1.839, 9.125], [6.146, 6.918, 10.386], [1.251, 9.035, 7.914], [5.263, 4.893, 5.385], [7.941, 11.091, 1.169], [6.174, 4.322, 11.322], [4.274, 0.938, 5.182], [8.545, 7.834, 3.145], [3.169, 1.043, 7.882], [5.959, 2.551, 3.494], [0.45, 10.787, 9.644], [1.359, 11.399, 4.181], [2.527, 2.942, 9.95], [5.886, 0.814, 7.277], [8.715, 2.833, 9.726], [2.541, 2.416, 4.426], [10.472, 1.098, 5.158], [5.26, 11.346, 1.983], [10.31, 3.658, 6.922], [3.645, 10.266, 6.644], [7.372, 3.701, 7.581], [11.1, 8.456, 5.449], [9.73, 6.522, 7.68], [3.331, 7.659, 3.109], [10.19, 9.648, 8.22], [10.152, 10.256, 2.977], [11.479, 9.34, 0.463], [2.767, 10.036, 1.49], [4.406, 3.079, 6.893], [8.557, 8.115, 0.167], [4.454, 5.117, 8.93], [5.261, 2.185, 9.256], [4.891, 9.506, 4.189], [4.965, 9.108, 9.54], [10.975, 6.366, 3.639], [1.531, 5.761, 1.811], [0.026, 2.034, 2.367], [2.391, 8.412, 10.454], [8.167, 5.414, 1.333], [0.847, 5.922, 5.982], [8.957, 1.104, 7.277], [4.472, 7.672, 0.705], [1.21, 2.34, 6.526], [6.515, 6.658, 7.218], [8.713, 5.486, 10.223], [9.19, 1.376, 2.732], [4.284, 2.738, 0.687], [6.798, 9.567, 6.408], [7.2, 2.448, 1.217], [7.655, 0.123, 9.696], [3.429, 5.428, 11.329], [1.384, 0.706, 11.56], [6.522, 8.753, 1.766], [3.054, 11.015, 9.958], [0.486, 11.412, 7.105], [8.696, 5.707, 4.969], [3.84, 4.24, 2.968], [11.375, 5.015, 9.453], [7.082, 0.056, 4.378], [3.421, 7.479, 8.154], [9.931, 3.022, 0.614], [5.686, 5.774, 2.061], [9.873, 3.882, 3.131]], "Si": [[0.13, 10.174, 8.142], [10.058, 2.614, 2.165], [4.629, 1.732, 7.786]], "Zr": [[11.091, 0.343, 3.516], [6.719, 6.964, 0.656], [4.144, 7.124, 10.076], [3.475, 6.096, 1.829], [10.596, 6.656, 5.808], [7.531, 1.64, 8.502], [9.616, 4.707, 8.562], [1.638, 10.045, 11.362], [6.994, 0.736, 2.494], [1.756, 1.074, 9.624], [3.287, 9.522, 8.515], [4.519, 9.241, 2.233], [8.182, 3.953, 11.373], [5.798, 4.917, 7.361], [4.346, 3.746, 10.473], [2.299, 0.794, 5.789], [5.521, 10.82, 5.588], [9.18, 5.911, 3.089], [8.606, 9.297, 1.744], [5.656, 3.722, 1.774], [10.97, 1.758, 7.17], [4.414, 3.109, 4.706]]}}, "structure_relaxed_by_dft": {"cubic_cell_side_angstrom": 11.556, "positions_angstrom": {"Ba": [[2.887, 1.057, 2.132], [2.351, 8.084, 5.688], [9.151, 10.271, 5.773], [7.457, 8.441, 8.678], [10.822, 7.601, 10.021], [0.818, 4.009, 11.554], [0.603, 8.362, 2.755], [1.877, 4.58, 7.834], [8.301, 2.879, 5.175], [0.908, 4.253, 3.937], [6.325, 7.286, 4.767], [5.535, 11.244, 10.902], [9.899, 0.429, 10.884]], "O": [[11.467, 1.83, 9.114], [6.143, 6.909, 10.357], [1.238, 9.007, 7.901], [5.197, 4.91, 5.384], [7.918, 11.065, 1.147], [6.161, 4.332, 11.316], [4.278, 0.954, 5.166], [8.523, 7.82, 3.146], [3.171, 1.025, 7.882], [5.965, 2.564, 3.499], [0.425, 10.754, 9.624], [1.37, 11.343, 4.187], [2.528, 2.926, 9.922], [5.882, 0.799, 7.259], [8.695, 2.821, 9.711], [2.522, 2.402, 4.428], [10.472, 1.114, 5.137], [5.243, 11.329, 1.979], [10.302, 3.671, 6.88], [3.607, 10.274, 6.612], [7.374, 3.7, 7.562], [11.09, 8.438, 5.44], [9.702, 6.518, 7.673], [3.316, 7.65, 3.102], [10.146, 9.626, 8.185], [10.126, 10.235, 2.98], [11.431, 9.336, 0.475], [2.749, 10.022, 1.485], [4.409, 3.07, 6.89], [8.536, 8.089, 0.161], [4.458, 5.114, 8.922], [5.27, 2.174, 9.247], [4.867, 9.493, 4.186], [4.955, 9.098, 9.507], [10.939, 6.34, 3.644], [1.514, 5.768, 1.805], [0.053, 2.041, 2.366], [2.371, 8.377, 10.436], [8.134, 5.397, 1.345], [0.856, 5.919, 5.97], [8.94, 1.1, 7.246], [4.468, 7.67, 0.694], [1.232, 2.332, 6.552], [6.516, 6.656, 7.208], [8.712, 5.476, 10.207], [9.187, 1.352, 2.709], [4.294, 2.708, 0.686], [6.783, 9.548, 6.385], [7.19, 2.435, 1.208], [7.642, 0.11, 9.676], [3.426, 5.41, 11.309], [1.371, 0.706, 11.535], [6.514, 8.752, 1.774], [3.027, 10.98, 9.941], [0.482, 11.39, 7.089], [8.641, 5.682, 4.983], [3.818, 4.222, 2.94], [11.367, 4.996, 9.421], [7.084, 0.067, 4.372], [3.419, 7.462, 8.12], [9.921, 3.026, 0.615], [5.669, 5.783, 2.086], [9.844, 3.861, 3.147]], "Si": [[0.114, 10.149, 8.117], [10.053, 2.605, 2.166], [4.629, 1.719, 7.778]], "Zr": [[11.093, 0.335, 3.503], [6.706, 6.964, 0.658], [4.142, 7.11, 10.047], [3.462, 6.091, 1.821], [10.574, 6.633, 5.799], [7.52, 1.633, 8.484], [9.594, 4.697, 8.54], [1.623, 10.026, 11.342], [6.986, 0.74, 2.477], [1.738, 1.066, 9.589], [3.271, 9.499, 8.485], [4.508, 9.233, 2.226], [8.171, 3.944, 11.356], [5.79, 4.917, 7.343], [4.345, 3.728, 10.456], [2.302, 0.77, 5.79], [5.513, 10.81, 5.574], [9.134, 5.885, 3.108], [8.602, 9.278, 1.737], [5.646, 3.732, 1.779], [10.947, 1.772, 7.148], [4.392, 3.107, 4.701]]}}, "run_times": ["melt and quench on the learned potential PET-MAD-S 1.6 (with VASP's single points, to correct its pressure), 6 runs (99 to 101 atoms): 4,994 to 6,849 s each on 4 vCPUs (AMD EPYC, Intel Xeon).", "r²SCAN+rVV10 relaxation in VASP, 6 runs (99 to 101 atoms): 381 to 2,844 s each on 16 vCPUs (AMD EPYC, Intel Xeon).", "r²SCAN response to a field in VASP, 4 runs (99 to 101 atoms): 1,507 to 3,226 s each on 16 vCPUs (AMD EPYC, Intel Xeon).", "r²SCAN+rVV10 force constants in VASP, 4 runs (99 to 101 atoms): 611 to 1,458 s each on 16 vCPUs (AMD EPYC, Intel Xeon).", "r²SCAN+rVV10 elastic constants in VASP, 6 runs (99 to 101 atoms): 528 to 1,787 s each on 16 vCPUs (AMD EPYC, Intel Xeon).", "HSE06 levels in VASP, 4 runs (99 to 101 atoms): 165 to 511 s each on 16 vCPUs (AMD EPYC).", "r²SCAN optical spectrum in VASP, 4 runs (99 to 101 atoms): 870 to 1,232 s each on 16 vCPUs (Intel Xeon)."]}